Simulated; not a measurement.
{"formula": "FeTaSe4", "space_group": "P2/m", "property": "one free layer's structure and bands, and the energy to peel it off the crystal", "method": {"name": "r²SCAN+rVV10", "program": "dft", "known_error": "Layers with moments or a Hubbard U are all but untested against measurement, and in our tests of r²SCAN+rVV10 on others its exfoliation energies lay within the wide scatter of measurements for three crystals and 35% under the one measurement for a fourth, and of gapless layers only graphene has been compared, whose work function it put 0.3 eV too low."}, "notes": ["The layer's values leave out spin–orbit coupling.", "The free layer keeps the order of spins that it has within the crystal, and no other was tried.", "r²SCAN can give a metal moments that the real one lacks, so the layer's may be false, and so may the bands that it has with them.", "The shortest contact between the crystal's layers is Se–Se.", "The layer was relaxed with about 14 Å of vacuum between its images, keeping its symmetry, and wasn't tested for distortions or unstable vibrations. Its cell is converged to about 0.3% by its stress, with any steps made between relaxations in fixed cells.", "The space group and the ground state are the bulk crystal's, as are the sizes of the errors in the later notes, though their warnings about the method hold for the layer too.", "The remaining notes are on the crystal's structure and ground state.", "Without a U, r²SCAN+rVV10 can turn an insulating sulfide or selenide with moments into a metal, as r²SCAN did GaV₄S₈ in our tests, though most such metals had no gap in HSE06 either.", "r²SCAN+rVV10 can give a metal moments that are too large, or that the real one lacks, and can choose the wrong order."], "caution": "Some of these results are doubtful; see the notes after them.", "values": {"exfoliation_energy_meV_per_Å2": 22.3, "exfoliation_energy_meV_per_atom": 82, "layer_band_gap_eV": 0.0, "layer_states_at_fermi_level_per_eV_per_atom": 0.25, "layer_band_overlap_eV": 0.18, "layer_work_function_eV": 5.44, "layer_magnetic_order": "antiferromagnetic", "layer_thickness_between_outermost_nuclei_Å": 3.13, "layer_strain_when_freed_percent": {"least": -0.4, "greatest": -0.3}, "layer_spacing_in_the_crystal_Å": 6.03, "shortest_contact_between_layers_Å": 3.57}, "structure": {"free_layer": {"layer_group_in_its_standard_setting": "p2/m11", "cell": {"a": 6.223, "b": 7.088, "gamma": 90.0}, "columns": ["element", "x", "y", "height_Å", "moment_within_its_sphere_μB"], "atoms": [["Fe", 0.5, 0.25, 0.0, -3.57], ["Fe", 0.5, 0.75, 0.0, 3.57], ["Ta", 0.0, 0.0, 0.0, 0.0], ["Ta", 0.0, 0.5, 0.0, 0.0], ["Se", 0.163, 0.25, -1.567, -0.06], ["Se", 0.163, 0.75, -1.567, 0.06], ["Se", 0.6631, 0.0, -1.478, 0.0], ["Se", 0.6631, 0.5, -1.478, 0.0], ["Se", 0.3369, 0.0, 1.478, 0.0], ["Se", 0.3369, 0.5, 1.478, 0.0], ["Se", 0.837, 0.25, 1.567, -0.06], ["Se", 0.837, 0.75, 1.567, 0.06]], "relaxed_in": "r²SCAN+rVV10"}, "bulk_crystal": {"cell": {"a": 6.239, "b": 3.558, "c": 6.031, "beta": 90.39}, "sites": [["Fe", "1a", 0, 0, 0], ["Ta", "1e", 0.5, 0.5, 0], ["Se", "2m", 0.3355, 0, 0.7408], ["Se", "2n", 0.1646, 0.5, 0.2428]], "relaxed_in": "r²SCAN+rVV10", "starting_structure": "a calculated one from the Alexandria database"}}, "ground_state": {"method": "r²SCAN+rVV10", "program": "dft", "energy_above_hull_meV_per_atom": 58, "magnetic_order": "antiferromagnetic"}, "notes_on_the_results": {"notes": ["The layer's bands overlap only slightly, and the method makes gaps too narrow, so the real layer may have one.", "The cell given is the layer's magnetic one, with 2 times the area of its chemical cell.", "The remaining notes are on the crystal's structure and ground state.", "The crystal's relaxation moved far from the starting structure.", "Another structure of this formula, one built by analogy with a form of TaRuTe₄, in space group Pmn2_1, lies 39 meV per atom below the crystal."]}, "run_times": {"this_property": ["r²SCAN+rVV10 single point, 11 runs (12 atoms, spin-polarised): from 34 s (72 k-points, cell with vacuum) to 4.1 min (792 k-points) on 16 vCPUs, summing to 23 min.", "r²SCAN+rVV10 relaxation in a fixed cell, 4 runs (12 atoms, 72 k-points, spin-polarised, cell with vacuum, 4 steps): 45 to 85 s each on 16 vCPUs (Intel Xeon), summing to 4.4 min.", "r²SCAN+rVV10 single point with band energies, 2 runs (12 atoms, 72 k-points, spin-polarised, cell with vacuum): 64 s (bands at 40 k-points) and 78 s (bands at 106 k-points) on 16 vCPUs (Intel Xeon).", "Together these used 8.0 vCPU-hours."]}}